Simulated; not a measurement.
{"property": "binding energies and charge levels of a defect pair", "host": "In₀.₅Ga₀.₅As, with In and Ga in alternate (001) planes (the real alloy is mostly random)", "formula": "InGaAs2", "space_group": "P-4m2", "defect": "S on a site of As next to S on a site of As", "symbol": "S_As–S_As", "method": "The defects' values and the gaps are calculated by DFT, and not measured. The main ones are the hybrid HSE06's, with r²SCAN's beside them where those were obtained. The program is the DFT code, a plane-wave PAW code, at 420 eV, with one mean-value k-point in each supercell. In every functional the cell is held at r²SCAN's lattice, and the host's sites and the distances between them are r²SCAN's. At each charge r²SCAN relaxed many starts in the small cell (sites, bonds made or broken, spins and random moves), and the best of those in the main cell. HSE06 then relaxed the best few at the charges that might be stable, with further starts where a carrier might settle on one atom. In the main cell the lowest states' energies add r²SCAN's change from that k-point to a 2×2×2 mesh. Charged cells have Kumagai and Oba's correction (Phys. Rev. B 89, 195205), by our own code, with the static permittivity. Band edges are the perfect crystal's in the same functional, a hybrid's from a coarse mesh plus r²SCAN's change to a fine one, and they aren't shifted to the measured gap. As a check of the size, r²SCAN's lowest structures were relaxed again in the large cell. There is no spin–orbit coupling, dispersion term or vibrational energy. Each run's spin is collinear and fixed. Open shells with no net spin were tried only on dangling bonds in a covalent crystal, or where some moments had turned over by themselves. Holes on separate anions were mostly tried only with parallel spins, so their net spin is undecided.", "known_error": "Against 60 measured levels of pairs, most of them in Si and none a deep one in an oxide, this method's HSE06 missed by 0.09 eV on average and by at most 0.42, so close levels or spins may be in the wrong order, and 14 of the 60 came out metastable or at or beyond a band's edge. Against 18 measured binding energies HSE06 missed by 0.21 eV on average and by at most 0.74, nearly always binding too strongly. Other functionals' values weren't checked against measurements. Levels in wide-gap oxides and nitrides are probably less sure, since they move with the share of exact exchange. The large cell moved about 95% of r²SCAN's levels and bindings by 0.09 eV or less, though it tends to move a layered host's further. Searching 61 defects again, with three times the random moves, found a lower state in HSE06 for 5 of them, by 0.2 to 0.5 eV, and at 7 of 183 stable charges.", "definitions": "The two parts are nearest neighbours of their kinds of site, and an interstitial lies beside its partner or on an atom beside it. A binding energy is the separate parts' energy less the pair's, so it's positive where they attract. At a fixed charge the parts share it in the cheapest way that their counted states allow, which may leave a hole (h⁺) or an electron (e⁻) to the crystal. At a given Fermi level each has its own stable charge, and electrons come and go at that level. A neutral defect is the lowest of its neutral state and its charged ones with their carriers given to the crystal, at the band's edge or self-trapped. Each charge has the lowest sites, shape and spin that were found for it, so a level may join states on unlike sites. Levels are thermodynamic. Stable charges, structures and unlabelled values are HSE06's. A level at or just beyond an edge is of a localised state, and may lie inside the real gap, above all where HSE06's is too narrow. Another functional's values are for the same charges, from its own valence band, and may lie outside its own gap. They're left out where no such state was obtained in it, or its lowest isn't counted. A state isn't counted if a carrier has over 30% of its weight spread on the far half of the atoms, so shallow, hydrogen-like levels are missing, and such a donor or acceptor shows as charged across the gap. Nor is one in which the host breaks down at an extreme charge, by joining its anions with more holes than the parts bring or by further atoms leaving their sites, though most that have a milder charge's shape do count, as do most pairs with v_O at +2. Such states weren't searched in full. A state's energy is its cell's less the perfect cell's, with its electrons exchanged at the valence band's top and no reservoir for its atoms. Its nearest atoms are in Å from its middle. An atom's moment is the spin in its share of the cell, which can be a neighbour's dangling bond's. A small v is a vacancy.", "notes_with_values_in_HSE06_unless_they_name_another_method": [], "band_gap_eV": {"HSE06": 0.63, "r2SCAN": 0.29}, "binding_energies": {"at_fixed_charge": [{"reaction": "S_As(+1) + S_As(+1) → S_As–S_As(+2)", "binding_eV": {"HSE06": -0.24, "r2SCAN": -0.24, "r2SCAN_in_the_large_cell": -0.24}}], "by_fermi_level_in_HSE06": [{"fermi_level": "the valence band's top", "reaction": "S_As(+1) + S_As(+1) → S_As–S_As(+2)", "binding_eV": {"HSE06": -0.24}}, {"fermi_level": "mid-gap", "reaction": "S_As(+1) + S_As(+1) → S_As–S_As(+2)", "binding_eV": {"HSE06": -0.24}}, {"fermi_level": "the conduction band's bottom", "reaction": "S_As(+1) + S_As(+1) → S_As–S_As(+2)", "binding_eV": {"HSE06": -0.24}}], "between_neutral_defects_in_HSE06": {"binding_eV": {"HSE06": -0.24}, "with_their_carriers_in_the_crystal": ["S_As–S_As(+2)", "S_As(+1)"]}, "further_apart_in_r2SCAN": {"charge": 2, "about": "Some pairings beyond nearest neighbours, on the nearest pair's kinds of site, each relaxed once at its spin, with no search. A negative energy means that it's bound more strongly.", "pairings": [{"sites_apart_Å": 5.87, "energy_above_the_nearest_pair_eV": {"r2SCAN": -0.07}}, {"sites_apart_Å": 5.92, "energy_above_the_nearest_pair_eV": {"r2SCAN": -0.07}}]}}, "stable_charges_in_HSE06": [2], "charge_transition_levels": [], "parts_alone": {"S_As": {"stable_charges_in_HSE06": [1], "charge_transition_levels": []}}, "states": [{"method": "HSE06, with r²SCAN's change to the finer mesh in its energy", "charge": 2, "stable_for_fermi_levels_eV": [0.0, 0.63], "net_spin_μB": 0, "structure": "One S lies on a 4-fold site of As, with 2 Ga at 2.48 to 2.59 Å and 2 In at 2.64 to 2.65 Å. One S lies on a 4-fold site of As, with 2 Ga at 2.47 to 2.58 Å and 2 In at 2.65 Å. Those two atoms are 4.08 Å apart.", "energy_eV": {"HSE06": 7907.87}, "of_which_Kumagai_Oba_correction_eV": 0.256, "nearest_atoms": ["S -2.04 0.00 0.00", "S 2.04 0.00 0.00", "Ga 0.00 0.00 1.40", "Ga 4.21 0.00 1.41", "Ga -4.21 0.00 1.41", "In -2.09 -2.10 -1.61", "In 2.09 -2.10 -1.61", "In -2.09 2.10 -1.61", "In 2.09 2.10 -1.61"], "next_state_found": {"method": "HSE06, with r²SCAN's change to the finer mesh in its energy", "higher_by_eV": {"HSE06": 0.03}, "net_spin_μB": 0, "structure": "One S lies on a 4-fold site of As, with 2 Ga at 2.46 to 2.54 Å and 2 In at 2.66 to 2.69 Å. One S lies on a 4-fold site of As, with 2 Ga at 2.47 to 2.54 Å and 2 In at 2.66 to 2.68 Å. Those two atoms are 3.92 Å apart."}}, {"method": "HSE06, with r²SCAN's change to the finer mesh in its energy", "charge": 1, "stable_for_fermi_levels_eV": null, "net_spin_μB": 1, "structure": "One S lies on a 4-fold site of As, with 2 Ga at 2.43 to 2.61 Å and 2 In at 2.60 Å. One S lies on a 4-fold site of As, with 2 Ga at 2.43 to 2.61 Å and 2 In at 2.60 Å. Those two atoms are 4.55 Å apart. Its largest moments, in μB, are 0.28 on Ga.", "energy_eV": {"HSE06": 7908.903}, "of_which_Kumagai_Oba_correction_eV": 0.053}], "search": {"charges_tried": [0, 1, 2, 3, 4], "r2SCAN_relaxations_in_the_small_cell": 259, "r2SCAN_relaxations_in_the_main_cell": 16, "HSE06_relaxations": 4}, "host_crystal": {"lattice": "relaxed in r²SCAN", "primitive_cell_Å": ["4.1527 0.0000 0.0000", "0.0000 4.1527 0.0000", "0.0000 0.0000 5.9236"], "atoms_Å": ["In 0.0000 0.0000 0.0000", "Ga 2.0764 2.0764 2.9618", "As 0.0000 2.0764 1.5987", "As 2.0764 0.0000 4.3249"], "static_permittivity_in_r2SCAN_xx_yy_zz": [13.7, 13.7, 13.3], "supercells": {"small": {"atoms": 64, "nearest_image_Å": 11.7}, "main": {"atoms": 216, "nearest_image_Å": 17.6, "matrix": [[3, -3, 0], [3, 3, 0], [0, 0, 3]], "k_point": [0.23, -0.23, -0.25]}, "large": {"atoms": 408, "nearest_image_Å": 24.2}}}, "run_times": ["search of many r²SCAN relaxations, four at a time, in the small cell, 7 runs (64 atoms): 1,699 to 2,970 s each on 16 vCPUs (AMD EPYC).", "r²SCAN relaxation, in the main cell, 20 runs: 7 to 22 s each on one H100.", "HSE06 band edges, in the primitive cell (4 atoms): 13 s on 32 vCPUs (AMD EPYC).", "r²SCAN band edges, in the primitive cell, 2 runs (4 atoms): 5 to 14 s each on 32 vCPUs (AMD EPYC).", "HSE06 relaxation, in the main cell, 5 runs: 20 to 75 s each on one H100.", "r²SCAN single point, in the main cell on 2×2×2 k-points, 13 runs: 12 to 24 s each on one H100.", "r²SCAN single point, in the main cell, 3 runs: 5 to 9 s each on one H100.", "r²SCAN relaxation, in the large cell, 2 runs: 15 to 19 s each on one H100."]}